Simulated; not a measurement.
{"formula": "RbCd3Cl7", "space_group": "C2/m", "property": "spin–orbit splittings at the band edges", "method": {"name": "r²SCAN with spin–orbit coupling", "program": "dft", "known_error": "In our tests on 11 semiconductors with no atom heavier than tellurium, r²SCAN's split-off energies were typically 5% under the measured ones (in Carrier and Wei, arXiv:cond-mat/0403409), while its gaps are usually too narrow, and its spin splittings have had only one test against measurement (Sakano et al., arXiv:1205.3005)."}, "notes": ["The bands, and so the gap, were made self-consistent with spin–orbit coupling, with no atom moved.", "The crystal has an inversion, which with time reversal keeps every level twofold, so no band's spins are split.", "Coordinates of k are in the reciprocal axes of the conventional cell.", "The remaining notes are on the crystal's structure and ground state.", "The gap of a halide in r²SCAN+rVV10 is typically 25 to 35% too narrow, by our tests."], "caution": "The crystal's structure or ground state is in some doubt; see the notes after the results.", "structure": {"cell": {"a": 8.983, "b": 9.464, "c": 6.563, "beta": 101.48}, "sites": [["Rb", "2a", 0, 0, 0], ["Cd", "2b", 0, 0.5, 0], ["Cd", "4h", 0, 0.2809, 0.5], ["Cl", "2c", 0, 0, 0.5], ["Cl", "4i", 0.3469, 0, 0.2941], ["Cl", "8j", 0.1608, 0.2998, 0.2227]], "relaxed_in": "r²SCAN+rVV10", "starting_structure": "a calculated one from the Alexandria database"}, "values": {"r²SCAN_gap_without_the_coupling_eV": 3.27, "r²SCAN_gap_with_the_coupling_eV": 3.26, "valence_top_at": "near k = (0.17, 0, 0.17)", "conduction_bottom_at": "Γ", "valence_spin_splitting_meV": 0, "valence_spin_splitting_coefficient_α_eV_Å": 0, "conduction_spin_splitting_meV": 0, "conduction_spin_splitting_coefficient_α_eV_Å": 0}, "ground_state": {"method": "r²SCAN+rVV10", "program": "dft", "energy_above_hull_meV_per_atom": 56, "magnetic_order": "none"}, "notes_on_the_results": {"notes": ["Without the coupling, neither edge is a threefold level that lies clear of the other bands, so no split-off energy is given.", "The remaining notes are on the crystal's structure and ground state.", "The crystal's relaxation moved far from the starting structure."]}, "run_times": {"this_property": ["r²SCAN single point, 2 runs (11 atoms): 10 s (36 k-points) and 24 s (147 k-points) on 4 vCPUs (Intel Xeon).", "r²SCAN single point with band energies (11 atoms, 36 k-points, bands at 87 k-points): 7 s on 16 vCPUs (Intel Xeon).", "r²SCAN single point with band energies, 2 runs (11 atoms, 36 k-points): 14 s (bands at 16 k-points) and 15 s (bands at 30 k-points) on 4 vCPUs (Intel Xeon).", "r²SCAN+SOC single point with band energies (11 atoms, 36 k-points, with a search for the band edges over many further k-points): 12 s on 16 vCPUs (Intel Xeon).", "Together these used 9.3 vCPU-minutes."]}}